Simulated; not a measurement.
{"formula": "Co3Ni4Rh", "space_group": "C2/m", "property": "magnetic moments under pressure", "method": {"name": "r²SCAN, from cells of slightly less and more volume with the shape and atoms relaxed, at 0 K", "program": "dft", "known_error": "In our tests of r²SCAN on three strongly magnetic metals, the net moment's fall with pressure was within 12% of the measured one in two of them, but three times too small in YFe₂, and in 29 crystals whose d ln m/d ln V was 1 or more, another meta-GGA found no magnetic order in half, and typically differed by a factor of two in the rest."}, "notes": ["The remaining notes are on the crystal's structure and ground state.", "r²SCAN puts the magnetic metals Cr, Fe and Co too low in energy beside many of their compounds, so one that has been made can seem unstable, most of all where that element is among its competing phases.", "r²SCAN can give a metal moments that are too large, or that the real one lacks, and can choose the wrong order."], "caution": "The crystal's structure or ground state is in some doubt; see the notes after the results.", "values": {"log_moment_slope_with_log_volume": 0.65, "hydrostatic_bulk_modulus_GPa": 222}, "structure": {"cell": {"a": 16.921, "b": 2.519, "c": 4.313, "beta": 104.48}, "sites": [["Co", "2a", 0, 0, 0], ["Co", "4i", 0.2501, 0, 0.2492], ["Ni", "4i", 0.1285, 0, 0.4631], ["Ni", "4i", 0.3729, 0, 0.0324], ["Rh", "2d", 0, 0.5, 0.5]], "relaxed_in": "r²SCAN", "starting_structure": "a calculated one from the Alexandria database"}, "ground_state": {"method": "r²SCAN", "program": "dft", "energy_above_hull_meV_per_atom": 52, "magnetic_order": "ferromagnetic"}, "notes_on_the_results": {"notes": ["With 2% less and more volume (steps of 0.02 in ln V), and the shape and atoms relaxed, in the same magnetic order, the pressure changes by +4.65 and −4.22 GPa, which is a bulk modulus of 222 GPa. Each 1% of volume changes a by 0.34%, b by 0.34% and c by 0.30%, and the angles too.", "The integral of the spin density's size, which is 1.40 μB per atom, changes by −1.31% when squeezed and by +1.31% when stretched, so d ln m/d ln V is 0.65. The net moment changes by −0.109 and +0.109 μB per formula unit.", "The remaining notes are on the crystal's structure and ground state.", "The ground state leaves out spin–orbit coupling, which is strong on Rh, and can change or remove the moments, and with them the order and any gap."]}, "run_times": {"this_property": ["r²SCAN relaxation in a fixed cell, 9 runs (8 atoms, 960 k-points, spin-polarised): from 18 s (1 step) to 62 s (3 steps) on 16 vCPUs, summing to 4.8 min."]}}